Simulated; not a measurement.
{"material": "amorphous Si₃₉Ge₂₅S₃₆", "family": "selector and phase-change alloys", "design": {"base": "Ge", "second": "Si", "second_percent": 39, "third": "S", "third_percent": 36, "fourth": null, "fourth_percent": 0}, "nominal_atomic_percent": {"Ge": 25.0, "S": 36.0, "Si": 39.0}, "method": "One cell of this glass, which learned potentials quenched from the melt and DFT then relaxed. One cell's values scatter about the glass's. The melts were cooled under a load, which was chosen to bring six trial glasses near their measured densities. So fast a quench leaves more disorder than a real glass has, and the composition may really crystallise or unmix. VASP then calculated the cells in r²SCAN+rVV10 at one k-point, without spin. A cell counts as relaxed if no force is over 0.15 eV/Å. A learned potential proposes how the ions follow a strain or a field, and directions in which it slides are pinned. That can leave one cell's modulus a fifth too high. The moduli are Voigt's averages, an upper bound. Neighbours are counted within 0.4 Å of the sum of their covalent radii but not across four-membered rings, and their means are over the atoms. The mean bond length averages each kind of bond's median. The formation energy is from the elements' crystals and molecules, whose runs had their own cutoff and k-meshes, with no correction. The electrons' responses are plain r²SCAN's. The spectrum is of independent electrons on a finer mesh, with the empty bands raised by HSE06's shift. Tauc's line is fitted where α is 100,000 to 400,000 per cm. The index is at 1550 nm, from that spectrum alone. The index leaves out the defects' absorption, below the Tauc gap or under 0.25 eV in r²SCAN. A nearly gapless cell's index can be a fifth from the others'.", "check_against_measurements": {"summary": "Against measurements on chalcogenide films and glasses, this method's mean error, and its root-mean-square error in a change, were: density 3% low and 4% (32 cases, and 1 with no value); Young's modulus 14% low and 20% (32 cases); index 7% high and 11% (18 cases); dielectric constant κ 4% high and 24% (8 cases, and 2 with no value); Tauc gap 22% low and 29% (27 cases). Over amorphous materials of all sorts, they were 1% high and 2% for 50 bond lengths, and 1% high and 13% for 53 coordination numbers. Between like materials the Tauc gap did no better than predicting no change. There were too few cases to judge dielectric constant κ. No formation energy or thermal conductivity was compared.", "properties": {"density": {"bar": "met", "least_change_taken_as_resolved": "10%"}, "Young's modulus": {"bar": "missed, with an error in a change of 20%, against a bar of 13% and 44% for predicting no change", "least_change_taken_as_resolved": "22%"}, "refractive index": {"bar": "missed, with an error in a change of 11%, against a bar of 3.5% and 22% for predicting no change", "least_change_taken_as_resolved": "13%"}, "mean bond length": {"bar": "missed, with an error in a change of 2.7% among films, against a bar of 2% and 22% for predicting no change", "least_change_taken_as_resolved": "4%"}, "mean coordination number": {"bar": "missed, with an error in a change of 13% (15% among films), against a bar of 10% and 69% for predicting no change", "least_change_taken_as_resolved": "17%"}}, "failed": {"Tauc gap, between like materials": "an error in a change of 29%, against a bar of 9% and 24% for predicting no change"}}, "atoms_in_the_cell": {"Ge": 25, "S": 36, "Si": 39}, "density_g_per_cm3": 2.996, "youngs_modulus_gpa": 68.136, "mean_coordination": 3.28, "mean_bond_length_angstrom": 2.315, "formation_energy_ev_per_atom": -0.205, "static_dielectric_constant": 10.764, "refractive_index": 2.965, "tauc_gap_ev": 1.535, "bulk_modulus_gpa": 42.173, "shear_modulus_gpa": 27.681, "electronic_dielectric_constant": 8.445, "hse06_gap_between_levels_at_gamma_ev": 1.483, "failures": [], "structure_from_the_learned_potential": {"cubic_cell_side_angstrom": 13.13, "positions_angstrom": {"Ge": [[9.763, 0.218, 6.099], [12.863, 1.826, 2.502], [0.87, 3.375, 8.692], [7.742, 10.694, 7.835], [4.138, 1.884, 6.967], [3.993, 10.419, 1.415], [3.98, 3.109, 11.758], [5.525, 10.755, 3.441], [1.738, 4.124, 4.689], [11.512, 9.989, 7.11], [4.005, 5.403, 10.706], [7.517, 6.837, 7.44], [3.77, 5.538, 8.22], [11.046, 2.403, 6.144], [3.078, 2.937, 2.896], [2.465, 3.935, 0.517], [2.544, 3.755, 6.981], [6.209, 0.117, 3.904], [12.445, 7.731, 7.728], [9.963, 11.682, 7.972], [2.094, 2.108, 10.372], [10.633, 9.803, 4.766], [10.804, 12.174, 4.21], [2.917, 0.498, 8.721], [2.193, 6.525, 4.768]], "S": [[1.649, 10.613, 11.288], [5.057, 10.803, 12.582], [2.74, 7.127, 11.518], [6.031, 4.098, 5.409], [0.851, 12.564, 8.348], [7.251, 3.5, 8.676], [4.362, 12.246, 9.76], [0.739, 7.398, 1.28], [8.898, 6.67, 4.228], [3.079, 7.698, 8.193], [6.741, 9.835, 9.689], [8.304, 12.031, 1.332], [9.254, 3.793, 5.917], [12.805, 12.735, 5.084], [11.422, 6.097, 6.536], [11.955, 8.294, 3.749], [3.015, 0.27, 12.908], [1.73, 10.002, 3.723], [0.823, 5.299, 9.856], [0.273, 11.482, 1.159], [10.057, 9.794, 12.954], [6.303, 7.862, 12.759], [7.421, 4.908, 11.835], [6.638, 5.502, 2.102], [9.596, 6.756, 0.636], [6.403, 12.456, 7.416], [8.101, 0.293, 10.618], [11.582, 3.978, 12.956], [9.428, 7.656, 10.087], [11.514, 4.932, 3.228], [12.244, 7.457, 11.548], [2.529, 0.133, 4.776], [3.803, 10.627, 6.622], [7.161, 9.07, 2.691], [9.238, 1.924, 2.938], [6.975, 1.952, 0.349]], "Si": [[7.611, 0.796, 2.05], [11.742, 2.768, 8.419], [11.012, 6.55, 4.497], [1.919, 9.932, 5.873], [6.12, 6.472, 11.093], [6.435, 2.594, 6.911], [4.576, 7.122, 4.97], [1.552, 7.773, 6.718], [1.971, 7.982, 2.947], [0.294, 11.405, 6.644], [10.963, 11.469, 11.94], [10.35, 3.086, 11.404], [4.253, 1.41, 4.555], [2.518, 6.472, 0.399], [10.858, 0.597, 2.358], [0.323, 1.101, 11.65], [8.824, 4.759, 7.789], [7.217, 8.958, 6.311], [8.745, 1.53, 12.282], [0.186, 2.746, 0.299], [5.548, 5.812, 6.633], [7.324, 7.786, 9.594], [7.544, 6.274, 0.317], [3.881, 7.979, 1.64], [1.864, 0.856, 2.894], [3.451, 11.757, 11.587], [10.516, 4.515, 9.43], [9.985, 13.006, 0.34], [12.554, 3.39, 4.316], [2.283, 12.224, 1.419], [0.163, 11.904, 12.19], [10.229, 7.9, 12.037], [12.088, 6.307, 9.717], [5.71, 7.285, 2.882], [10.07, 12.67, 10.138], [5.062, 9.388, 5.443], [11.532, 1.376, 10.293], [8.506, 8.745, 4.442], [7.393, 0.6, 5.993]]}}, "structure_relaxed_by_dft": {"cubic_cell_side_angstrom": 13.109, "positions_angstrom": {"Ge": [[9.737, 0.196, 6.083], [12.835, 1.79, 2.482], [0.851, 3.354, 8.707], [7.688, 10.694, 7.842], [4.154, 1.907, 6.991], [4.003, 10.376, 1.421], [4.018, 3.091, 11.738], [5.495, 10.755, 3.456], [1.745, 4.078, 4.652], [11.5, 9.96, 7.116], [3.982, 5.355, 10.664], [7.514, 6.829, 7.405], [3.745, 5.479, 8.174], [11.042, 2.363, 6.151], [3.096, 2.93, 2.843], [2.471, 3.94, 0.446], [2.492, 3.729, 6.968], [6.183, 0.126, 3.887], [12.452, 7.683, 7.714], [9.93, 11.657, 7.984], [2.102, 2.106, 10.382], [10.633, 9.763, 4.77], [10.765, 12.117, 4.192], [2.931, 0.492, 8.715], [2.166, 6.507, 4.757]], "S": [[1.623, 10.622, 11.247], [5.03, 10.749, 12.551], [2.773, 7.156, 11.48], [6.004, 4.092, 5.363], [0.804, 12.639, 8.326], [7.253, 3.495, 8.652], [4.383, 12.259, 9.794], [0.746, 7.457, 1.268], [8.904, 6.639, 4.232], [3.147, 7.683, 8.158], [6.589, 9.787, 9.624], [8.262, 12.008, 1.304], [9.242, 3.767, 5.892], [12.791, 12.68, 5.033], [11.517, 6.005, 6.479], [11.946, 8.251, 3.715], [3.013, 0.256, 12.963], [1.72, 10.027, 3.769], [0.837, 5.232, 9.957], [0.265, 11.411, 1.166], [10.085, 9.764, 12.995], [6.273, 7.82, 12.724], [7.398, 4.89, 11.776], [6.656, 5.495, 2.11], [9.57, 6.729, 0.602], [6.393, 12.506, 7.462], [8.083, 0.329, 10.588], [11.609, 4.026, 12.883], [9.4, 7.792, 10.024], [11.503, 4.869, 3.192], [12.222, 7.484, 11.501], [2.461, 0.244, 4.846], [3.807, 10.614, 6.671], [7.152, 9.079, 2.697], [9.226, 1.94, 2.893], [6.963, 1.975, 0.345]], "Si": [[7.595, 0.794, 2.03], [11.703, 2.768, 8.428], [11.027, 6.497, 4.47], [1.922, 9.941, 5.908], [6.087, 6.452, 11.05], [6.442, 2.607, 6.881], [4.562, 7.119, 4.968], [1.58, 7.77, 6.728], [1.971, 8.011, 2.956], [0.283, 11.42, 6.648], [10.945, 11.434, 11.939], [10.36, 3.095, 11.377], [4.222, 1.449, 4.556], [2.513, 6.495, 0.373], [10.82, 0.564, 2.356], [0.308, 1.087, 11.638], [8.824, 4.753, 7.755], [7.218, 8.966, 6.288], [8.741, 1.558, 12.26], [0.177, 2.736, 0.293], [5.53, 5.793, 6.618], [7.285, 7.78, 9.567], [7.521, 6.249, 0.289], [3.871, 7.961, 1.663], [1.861, 0.841, 2.9], [3.427, 11.751, 11.594], [10.49, 4.543, 9.416], [9.963, 12.975, 0.33], [12.539, 3.347, 4.311], [2.282, 12.141, 1.467], [0.154, 11.888, 12.195], [10.199, 7.904, 11.997], [12.116, 6.277, 9.71], [5.719, 7.274, 2.883], [10.047, 12.645, 10.148], [5.048, 9.386, 5.454], [11.522, 1.357, 10.286], [8.512, 8.709, 4.429], [7.38, 0.602, 5.989]]}}, "run_times": ["melt and quench on a learned NEP in LAMMPS, and an anneal on PET-MAD-S 1.6, 6 runs (100 atoms): 1,115 to 1,216 s each on 4 vCPUs (AMD EPYC).", "r²SCAN+rVV10 relaxation in VASP, 6 runs (100 atoms): 193 to 532 s each on 16 vCPUs (AMD EPYC, Intel Xeon).", "r²SCAN response to a field in VASP, 4 runs (100 atoms): 856 to 1,923 s each on 16 vCPUs (AMD EPYC, Intel Xeon).", "r²SCAN+rVV10 force constants in VASP, 4 runs (100 atoms): 270 to 729 s each on 16 vCPUs (AMD EPYC, Intel Xeon).", "r²SCAN+rVV10 elastic constants in VASP, 6 runs (100 atoms): 601 to 1,059 s each on 16 vCPUs (AMD EPYC, Intel Xeon).", "HSE06 levels in VASP, 4 runs (100 atoms): 80 to 102 s each on 16 vCPUs (AMD EPYC, Intel Xeon).", "r²SCAN optical spectrum in VASP, 4 runs (100 atoms): 303 to 732 s each on 16 vCPUs (AMD EPYC)."]}